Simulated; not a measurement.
{"formula": "ScZr2Zn9", "space_group": "R-3m", "property": "electric field gradients and quadrupole couplings", "method": {"name": "r²SCAN", "program": "dft", "known_error": "In our tests on 74 crystals, none a known magnet or with a U, 83 quadrupole couplings lay typically 10% from the measured ones, but small ones can be far off, and in four salts with nearly degenerate d orbitals Fe's Mössbauer splittings were mostly 1.6 to 3 times too large."}, "notes": ["The gradients are for atoms at rest. Vzz is the tensor's principal value of largest size. A coupling is the size of eQVzz/h, for the isotope's tabulated quadrupole moment Q (Stone, IAEA, INDC(NDS)-0833, 2021). A site's number counts its element's sites in the structure's order.", "The gradients are those of the magnetic state, whose order, uneven filling of the orbitals or slight distortion can give a site a gradient or an asymmetry that the structure's symmetry forbids. Where it makes a site's atoms differ, the largest is given. An NQR line leaves out the hyperfine field of that order, which would split it.", "The remaining notes are on the crystal's structure and ground state.", "r²SCAN can give a metal moments that are too large, or that the real one lacks, and can choose the wrong order."], "caution": "Some of these results are doubtful; see the notes after them.", "structure": {"cell": {"a": 5.192, "c": 24.784}, "sites": [["Sc", "3a", 0, 0, 0], ["Zr", "6c", 0, 0, 0.144], ["Zn", "3b", 0, 0, 0.5], ["Zn", "6c", 0, 0, 0.3349], ["Zn", "18h", 0.1635, 0.8365, 0.2495]], "relaxed_in": "r²SCAN", "starting_structure": "a calculated one from the Alexandria database"}, "values": {"sites": {"Sc": {"Vzz_1e21_V_per_m2": -0.55, "asymmetry": 0.0, "Vzz_axis": "along c", "isotope": "45Sc", "quadrupole_coupling_size_MHz": 2.92, "highest_NQR_line_MHz": 0.625}, "Zr": {"Vzz_1e21_V_per_m2": 2.42, "asymmetry": 0.0, "isotope": "91Zr", "quadrupole_coupling_size_MHz": 10.3, "highest_NQR_line_MHz": 3.09}, "Zn1": {"Vzz_1e21_V_per_m2": 3.63, "asymmetry": 0.0, "isotope": "67Zn", "quadrupole_coupling_size_MHz": 10.7, "highest_NQR_line_MHz": 3.21}, "Zn2": {"Vzz_1e21_V_per_m2": -2.62, "asymmetry": 0.0, "isotope": "67Zn", "quadrupole_coupling_size_MHz": 7.72, "highest_NQR_line_MHz": 2.32}, "Zn3": {"Vzz_1e21_V_per_m2": 1.96, "asymmetry": 0.08, "isotope": "67Zn", "quadrupole_coupling_size_MHz": 5.77, "highest_NQR_line_MHz": 1.73}}}, "ground_state": {"method": "r²SCAN", "program": "dft", "energy_above_hull_meV_per_atom": 11, "magnetic_order": "ferromagnetic"}, "notes_on_the_results": {"notes": ["At Sc, a coarser mesh of k-points changes the gradient by 8%.", "At Zr, Zn1, Zn2 and Zn3, a coarser mesh of k-points may change the gradient by up to a quarter, or by 0.04 × 10²¹ V/m² where it is small."]}, "run_times": {"this_property": ["r²SCAN single point with electric field gradients, 2 runs (12 atoms, spin-polarised): 28 s (500 k-points) and 66 s (1,323 k-points) on 16 vCPUs (AMD EPYC)."]}}